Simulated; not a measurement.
{"formula": "V2W5", "space_group": "C2/m", "property": "Bader charges", "method": {"name": "r²SCAN, with Bader's analysis of the density", "program": "our DFT code", "known_error": "In our tests on over 100 crystals, our DFT code's and VASP's mean charges of an element differed by 0.01 e in the median, and by about 0.3 e at most, in perchlorates, where our DFT code's match a calculation with all the electrons."}, "notes": ["Sites are numbered by element in the order of the structure's list, and are given only where an element's atoms differ by 0.05 e or more.", "A Bader charge is not an oxidation state: in a salt it's usually smaller, and in an alloy it also counts how the atoms share the space.", "Our own script averages the atoms' charges, and gives any maximum of the density on a bond between two like atoms of a non-metal or metalloid to those atoms.", "Electrons between the atoms, as in an electride, count as an atom's unless the density has a maximum there.", "The values leave out spin–orbit coupling."], "structure": {"cell": {"a": 9.845, "b": 3.115, "c": 6.96, "beta": 98.12}, "sites": [["V", "4i", 0.4292, 0, 0.2866], ["W", "2a", 0, 0, 0], ["W", "4i", 0.1412, 0, 0.4306], ["W", "4i", 0.2851, 0, 0.8559]], "relaxed_in": "r²SCAN", "starting_structure": "a calculated one from the Alexandria database"}, "values": {"mean_charges_e": {"V": 0.81, "W": -0.32}, "charges_of_unlike_sites_e": {"W1": -0.32, "W2": -0.4, "W3": -0.25}, "mean_basin_volumes_Å3": {"V": 10.2, "W": 17.1}}, "ground_state": {"method": "r²SCAN", "program": "our DFT code", "energy_above_hull_meV_per_atom": 3, "magnetic_order": "none"}, "run_times": {"this_property": ["Our DFT code, r²SCAN single point with Bader charges (7 atoms, 960 k-points): 19 s on 16 vCPUs (AMD EPYC)."]}}